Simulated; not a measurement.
{"subject": "Diffusion of one Hf adatom on monolayer 1T-HfSe₂", "series": ["Adatoms on monolayer 1T-HfSe₂, in which the adatom changes", "Hf adatoms on free-standing monolayers, in which the monolayer changes"], "substrate": "The cell has Hf₁₆Se₃₂ and one adatom, in 15.02 × 15.02 Å at 60°, and is 18.6 Å high. The sheet is free-standing, with no atom held, and its unstrained r²SCAN+rVV10 lattice constant is 3.755 Å. The clean slab was relaxed in each semilocal method, also from one random shake, which found nothing lower by over 0.02 eV.", "method": {"r²SCAN+rVV10": "Plane-wave PAW in the DFT code, with a cutoff of 450 eV (the middle of a smooth one), 2 × 2 k-points centred on Γ, Gaussian smearing of 0.01 eV extrapolated to zero, and a dipole correction. Spin is collinear, with a free moment. Each site and saddle is converged to 0.03 eV/Å on DFT's own forces, and each saddle's DFT curvature along its path is negative or nearly zero, unless a doubt says otherwise. Forces had an SCF tolerance of 1e-6 eV an atom, which is looser than the default. Each energy had the default, and the program's search for lower electronic states.", "rev-vdW-DF2": "Converged in the same way at its own lattice constant (-0.1%), with a cutoff of 420 eV. Its points began at r²SCAN+rVV10's, and it had no search of its own for other sites or paths.", "PBEsol": "Converged in the same way at its own lattice constant (-1.2%), with a cutoff of 420 eV. Its points began at r²SCAN+rVV10's, and it had no search of its own for other sites or paths.", "HSE06+D3(BJ)": "Single points on r²SCAN+rVV10's structures, at 420 eV, with the search for lower electronic states. D3 has its published weights, under which its coefficients can jump along a path, so the barriers are HSE06's without it. Only each route's highest saddle was repeated.", "search": "The learned potential PET-MAD-S v1.6.0 and then PET-OMat-S v1.0.0, corrected to this case's 22 r²SCAN+rVV10 points, proposed the structures. From 8 unlike places it found 2 sites and traced 4 paths between sites. Exchange with the surface's atoms isn't covered. Every energy here is DFT's, but which sites a saddle joins, and the stability of each point in other directions, rest on that corrected potential.", "left_out": "The energies have no zero-point or thermal part, and no spin–orbit coupling. The cell is neutral, and the surface has no defects but those named."}, "known_errors": ["Against 87 measured barriers on flat faces, mostly of metals, r²SCAN+rVV10's median error is 26% (0.08 eV), more often too high than too low, which misses our mark of 20%. Between cases that share an adatom or a substrate and differ by over 0.1 eV, it has the right order in 169 of 186 pairs, with a mean error of 47% of the mean difference. The measurements have errors too, and those of different laboratories sometimes differ severalfold. Only 9 of them aren't on metals (Ge(001), Si(001), TiO2(110), graphene), and there the median error is 31% (0.09 eV), or 26% in PBEsol.", "Against 26 measured adsorption energies of metal atoms, nearly all on metals, r²SCAN+rVV10's median error is 26% (0.53 eV; always guessing the measured median gives 15%), and it binds too strongly in 21. That misses our mark of 10%.", "A harder search from other starts, begun on another potential, was made for 10 random cases of this sort. It changed 1 of 8 barriers by over 0.03 eV (+0.03 eV), and 1 more had a value in only one of the searches. Rearranged structures are only met by chance, and it met one over 0.1 eV below the usual search's lowest in none of those cases. In one its lowest site was 0.4 eV (15%) higher.", "In 5 random cases on sheets, a wider cell changed barriers by a mean of 0.01 eV (2% of their mean size) and at most 0.02 eV, and adsorption energies by a mean of 0.03 eV (1% of their mean size) and at most 0.08 eV. In 1 case the larger cell gave no barrier."], "meanings": "An adsorption energy is from the clean slab and the free atom, and is negative where the atom binds. A barrier for hopping is the highest saddle on the lowest route that was found from the adatom's lowest site to a copy of it, less that site's energy. A structure counts as rearranged, and not as a site, if an atom of the slab has left its place, or if the adatom lies over 2 Å below where it would touch the slab from above (by covalent radii).", "doubts": ["Some of these results are doubtful; see the notes after them."], "energies_eV": {"barrier for hopping, in the easiest direction": {"r²SCAN+rVV10": 0.716, "rev-vdW-DF2": 0.703, "PBEsol": 0.803, "HSE06": 0.766}, "adsorption energy": {"r²SCAN+rVV10": -4.531, "rev-vdW-DF2": -4.717, "PBEsol": -5.527, "HSE06+D3(BJ)": -4.547}}, "agreement_between_methods": ["The barrier for hopping spans 0.100 eV among these 4 methods, or 13% of their mean size.", "The adsorption energy spans 0.996 eV among these 4 methods, or 21% of their mean size.", "They agree on the sign of each energy that more than one of them gives."], "rates_per_second": {"about": "At 25, 100, 250 and 400 °C, for crossing one copy of that saddle from the site that its barrier counts from, by transition-state theory with no tunnelling or recrossing. Every method takes r²SCAN+rVV10's prefactors, which treat the adatom alone, on a held slab, as a quantum harmonic oscillator. The prefactors haven't been checked against measurements, and an error of 0.1 eV in a barrier changes a rate 49-fold at 25 °C and 5.6-fold at 400 °C.", "hopping, in the easiest direction": {"prefactor": "3.8e12, 3.8e12, 3.7e12, 3.7e12 (from vibrations of 3.8, 4.2 and 4.6 THz at the site, and 3.8 and 5.2 THz across the saddle)", "r²SCAN+rVV10": "3.0e0, 8.0e2, 4.7e5, 1.6e7", "rev-vdW-DF2": "4.9e0, 1.2e3, 6.3e5, 2.0e7", "PBEsol": "1.0e-1, 5.4e1, 6.9e4, 3.6e6", "HSE06": "4.3e-1, 1.7e2, 1.6e5, 6.9e6", "fastest_over_slowest": "49, 22, 9.2, 5.6"}}, "routes_in_r²SCAN+rVV10": {"barrier for hopping, in the easiest direction": "Routes of this height span the whole plane. On the corrected potential one of them has 2 moves, of 2.1 and 2.1 Å, and advances by (1.9, 3.2) Å."}, "sites_and_saddles_in_r²SCAN+rVV10": {"lowest site": {"place": "the site above a chalcogen of the lower plane", "nearest_neighbours_A": "1 Se at 2.49, 2 Se at 2.50, 2 Hf at 3.14, 1 Hf at 3.30", "height_over_the_clean_slab's_outermost_atom_A": 0.88, "most_displaced_atom_of_the_slab": "Se, by 0.29 Å", "adatom's_Bader_charge_e": 1.3, "adatom's_Hirshfeld_moment_muB": 0.31, "cell's_moment_muB": 1.0, "highest_filled_and_lowest_empty_level_at_the_sampled_k_points_from_the_vacuum_eV": {"HSE06+D3(BJ)": [-4.63, -4.36]}, "atoms_around_the_adatom_A": "Hf 0.00 0.00 0.00; Se 2.06 -1.19 -0.74; Se -0.09 2.38 -0.75; Se -2.11 -1.11 -0.75; Hf -0.05 -2.04 -2.39; Hf 1.74 1.06 -2.39; Hf -1.88 1.09 -2.48; Se -0.03 0.02 -4.08"}, "saddle of the hop": {"energy_over_the_lowest_site_eV": 0.716, "nearest_neighbours_A": "1 Se at 2.46, 1 Se at 2.52, 1 Se at 2.73, 1 Hf at 2.86, 1 Se at 3.31, 1 Hf at 3.34", "height_over_the_clean_slab's_outermost_atom_A": 0.57, "most_displaced_atom_of_the_slab": "Se, by 1.00 Å, with its neighbours 1 Hf at 2.46, 1 Hf at 2.72, 1 Hf at 2.76 Å", "adatom's_Bader_charge_e": 1.28, "adatom's_Hirshfeld_moment_muB": 0.25, "cell's_moment_muB": 0.5, "adatom's_rough_share_of_the_motion_along_the_path": 0.64, "atoms_around_the_adatom_A": "Hf 0.00 0.00 0.00; Se -2.42 0.44 0.04; Se 2.37 0.21 -0.82; Se 0.22 -2.64 -0.63; Hf 0.34 -0.81 -2.73; Se 0.33 3.26 -0.43; Hf -1.61 2.19 -1.95; Hf 2.13 2.42 -2.29; Se 0.18 1.49 -3.90"}, "other site 1": {"energy_over_the_lowest_site_eV": 0.307, "place": "the site above Hf", "nearest_neighbours_A": "3 Se at 2.51, 1 Hf at 2.77", "height_over_the_clean_slab's_outermost_atom_A": 1.06, "most_displaced_atom_of_the_slab": "Hf, by 0.16 Å", "adatom's_Bader_charge_e": 1.39, "adatom's_Hirshfeld_moment_muB": 0.07, "cell's_moment_muB": 0.5, "atoms_around_the_adatom_A": "Hf 0.00 0.00 0.00; Se 0.00 -2.30 -0.99; Se 1.99 1.15 -0.99; Se -1.99 1.15 -0.99; Hf 0.00 0.00 -2.77; Se -3.75 -2.17 -1.05; Se 0.00 4.33 -1.05; Se 3.75 -2.17 -1.05"}}, "clean_surface": {"band_edges_on_a_Γ_centred_3x3_mesh_from_the_vacuum_eV": {"r²SCAN+rVV10": [-5.9, -4.94], "HSE06+D3(BJ)": [-6.1, -4.78]}, "the_same_at_the_k_points_of_the_adatom's_runs,_which_can_miss_the_edges": {"r²SCAN+rVV10": [-5.9, -4.95], "HSE06+D3(BJ)": [-6.1, -4.78]}}, "free_atom": {"moment_muB": {"r²SCAN+rVV10": 2.0, "rev-vdW-DF2": 2.0, "PBEsol": 2.0, "HSE06+D3(BJ)": 2.0}}, "notes_on_the_results": {"doubts": ["In r²SCAN+rVV10 the lowest site, saddle of the hop and other site 1 have partly filled or nearly touching levels, so the energy and moment there may depend on the cell and the k-mesh, and no polaron was sought.", "For the saddle of the hop, the program warned in HSE06+D3(BJ) that the state's uneven filling of the k-points may be an artefact of exact exchange.", "In HSE06+D3(BJ) the saddle of the hop has partly filled or nearly touching levels, so the energy and moment there may depend on the cell and the k-mesh, and no polaron was sought.", "In HSE06+D3(BJ) the spin differs between a site and its saddle. The barrier assumes that it changes freely, and a crossing of the two states elsewhere on the path could lie higher."]}, "run_times": ["r²SCAN+rVV10 scan of a sheet's lattice constant in the DFT code (3 atoms): 20 s on 8 vCPUs (AMD EPYC).", "r²SCAN+rVV10 relaxation of a clean slab (48 atoms): 264 s on 16 vCPUs (AMD EPYC).", "search for sites and paths on the learned potential PET-MAD-S v1.6.0 (49 atoms): 91 s on 8 vCPUs (AMD EPYC).", "r²SCAN+rVV10 single points that steer the search in the DFT code, 4 runs (49 atoms): 15 to 31 s each on one H100.", "search for sites and paths on the learned potential PET-OMat-S v1.0.0, corrected to the DFT points so far, 5 runs (49 atoms): 69 to 163 s each on 8 vCPUs (AMD EPYC, Intel Xeon).", "r²SCAN+rVV10 points that settle a minimum, and its search for lower states, in the DFT code, 2 runs (49 atoms): 46 to 74 s each on one H100.", "r²SCAN+rVV10 points that settle a saddle, and its search for lower states, in the DFT code, 2 runs (49 atoms): 50 to 72 s each on one H100.", "r²SCAN+rVV10 single point of a clean slab, with the search for lower states, in the DFT code (48 atoms): 236 s on 16 vCPUs (AMD EPYC).", "r²SCAN+rVV10 states of a free atom in the DFT code (1 atoms): 61 s on 8 vCPUs (AMD EPYC).", "r²SCAN+rVV10 single point of a clean slab, for its band edges, in the DFT code (48 atoms): 9 s on one H200.", "r²SCAN+rVV10 single points for the adatom's vibrations in the DFT code, 2 runs (49 atoms): 28 to 36 s each on one H100.", "rev-vdW-DF2 scan of a sheet's lattice constant in the DFT code (3 atoms): 25 s on 8 vCPUs (AMD EPYC).", "rev-vdW-DF2 relaxation of a clean slab, 2 runs (48 atoms): 17 to 152 s each on 16 vCPUs (AMD EPYC).", "rev-vdW-DF2 single point of a clean slab, with the search for lower states, in the DFT code (48 atoms): 123 s on 16 vCPUs (AMD EPYC).", "rev-vdW-DF2 states of a free atom in the DFT code (1 atoms): 70 s on 8 vCPUs (Intel Xeon).", "rev-vdW-DF2 points that settle a minimum, and its search for lower states, in the DFT code (49 atoms): 29 s on one H100.", "rev-vdW-DF2 points that settle a saddle, and its search for lower states, in the DFT code (49 atoms): 37 s on one H100.", "PBEsol scan of a sheet's lattice constant in the DFT code (3 atoms): 18 s on 8 vCPUs (AMD EPYC).", "PBEsol relaxation of a clean slab, 2 runs (48 atoms): 10 to 121 s each on 16 vCPUs (AMD EPYC).", "PBEsol single point of a clean slab, with the search for lower states, in the DFT code (48 atoms): 105 s on 16 vCPUs (AMD EPYC).", "PBEsol states of a free atom in the DFT code (1 atoms): 22 s on 8 vCPUs (AMD EPYC).", "PBEsol points that settle a minimum, and its search for lower states, in the DFT code (49 atoms): 34 s on one H100.", "PBEsol points that settle a saddle, and its search for lower states, in the DFT code (49 atoms): 32 s on one H100.", "HSE06+D3(BJ) single point of a clean slab, with the search for lower states, in the DFT code (48 atoms): 45 s on one H200.", "HSE06+D3(BJ) states of a free atom in the DFT code (1 atoms): 47 s on 8 vCPUs (AMD EPYC 9755).", "HSE06+D3(BJ) single point of a clean slab, for its band edges, in the DFT code (48 atoms): 15 s on one H200.", "HSE06+D3(BJ) single points, with the search for lower states, in the DFT code (49 atoms): 155 s on one H100."]}